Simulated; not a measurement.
{"formula": "Zn2Cr5(PO4)6", "space_group": "P-1", "property": "effective masses", "method": {"name": "r²SCAN+U without spin–orbit coupling or phonons, as the bare bands' conductivity masses, averaged over each edge's carriers at 300 K", "program": "The DFT code and BoltzTraP2 26.3.1"}, "notes": ["A carrier's mass is the harmonic mean over directions.", "The distance to the next band is the least at one k-point, among the states within 0.1 eV of the edge.", "The moments are held in their order, which a real crystal may have lost at 300 K. Another order, even of nearly the same energy, can halve or double a heavy mass.", "Values are capped at 50 mₑ. A heavier mass is only rough, and the interpolation's noise can make it far too light.", "These masses can depend strongly on the U, and with the same U two codes differed by a quarter in one of our tests. Real carriers in such a crystal may hop as small polarons, which are left out.", "The remaining notes are on the crystal's structure and ground state.", "In our tests on oxides, the gap in r²SCAN with a U missed measured ones by 0.5 eV on average, and was about as often too wide as too narrow.", "r²SCAN+U can choose the wrong magnetic order, or give one to a crystal that really has none."], "caution": "Some of these results are doubtful; see the notes after them.", "structure": {"cell": {"a": 6.3, "b": 7.856, "c": 9.326, "alpha": 105.62, "beta": 107.24, "gamma": 101.9}, "sites": [["Zn", "2i", 0.2944, 0.8082, 0.3012], ["Cr", "1a", 0, 0, 0], ["Cr", "2i", 0.0433, 0.7119, 0.522], ["Cr", "2i", 0.3793, 0.4555, 0.1066], ["P", "2i", 0.0986, 0.5993, 0.8348], ["P", "2i", 0.2216, 0.1486, 0.762], ["P", "2i", 0.4007, 0.2356, 0.3702], ["O", "2i", 0.0157, 0.1926, 0.6552], ["O", "2i", 0.0769, 0.5513, 0.6568], ["O", "2i", 0.1273, 0.7977, 0.9172], ["O", "2i", 0.1184, 0.5294, 0.1579], ["O", "2i", 0.2029, 0.9473, 0.6959], ["O", "2i", 0.2161, 0.1987, 0.9346], ["O", "2i", 0.2542, 0.2946, 0.4655], ["O", "2i", 0.2889, 0.0319, 0.2554], ["O", "2i", 0.316, 0.5453, 0.92], ["O", "2i", 0.3581, 0.7419, 0.502], ["O", "2i", 0.4424, 0.3567, 0.2729], ["O", "2i", 0.4547, 0.2711, 0.7684]], "relaxed_in": "r²SCAN+U (U = 1 eV on Cr)", "starting_structure": "a calculated one from the Materials Project"}, "values": {"electron_mass_mₑ": 5.3, "electron_masses_by_direction_mₑ": {"at 2° from a": 1.9, "at 14° from [111]": 20, "at 6° from [01−1]": "over 50"}, "electron_density_of_states_mass_mₑ": 6.9, "effective_density_of_conduction_states_at_300_K_per_cm3": 4.6e+20, "distance_to_the_next_conduction_band_of_its_spin_eV": 0.0, "hole_mass_mₑ": "over 50", "hole_masses_by_direction_mₑ": {"at 12° from a": "over 50", "at 13° from [011]": "over 50", "at 10° from [01−1]": "over 50"}, "hole_density_of_states_mass_mₑ": 17, "effective_density_of_valence_states_at_300_K_per_cm3": 1.8e+21, "distance_to_the_next_valence_band_of_its_spin_eV": 0.97}, "ground_state": {"method": "r²SCAN+U", "program": "dft", "energy_above_hull_meV_per_atom": 0, "magnetic_order": "antiferromagnetic"}, "notes_on_the_results": {"notes": ["Electrons: 1.95 mₑ at 2° from a, 20.2 at 14° from [111] and 170 at 6° from [01−1], with a harmonic mean of 5.28. Their density-of-states mass, with all bands and valleys, is 6.93 mₑ. At the edge's own wavevector, the next band of its spin lies 0.02 eV higher. Among the states within 0.1 eV of the edge, that vertical distance falls to zero.", "Holes: 250 mₑ at 12° from a, 520 at 13° from [011] and 7800 at 10° from [01−1], with a harmonic mean of 500. Their density-of-states mass, with all bands and valleys, is 17.1 mₑ. At the edge's own wavevector, the next band of its spin lies 0.98 eV lower. Among the states within 0.1 eV of the edge, that vertical distance falls to about 0.97 eV.", "The gap of these bands, 0.78 eV, is well under HSE06's, 2.26, but HSE06 can overstate the gaps of such compounds, so either may be the nearer.", "The magnetic cell is twice as large as the crystal's primitive cell. That folds the bands, so the next band can be the same one, brought from another wavevector."], "on_the_method": {"known_error": "We have no test on magnets or on bands as narrow as its electrons' and holes', whose masses depend strongly on the functional and the U, and whose real carriers often hop as small polarons."}}, "run_times": {"this_property": ["r²SCAN+U single point with band energies, 5 runs (74 atoms, 48 k-points, spin-polarised): from 68 s (bands at 7 k-points) to 11 min (bands at 320 k-points) on 16 vCPUs (AMD EPYC), summing to 30 min.", "BoltzTraP2, band interpolation and Boltzmann transport (74 atoms, 12 bands, 261 irreducible k-points): 5 s on 4 vCPUs (AMD EPYC).", "Together these used 8.1 vCPU-hours."]}}